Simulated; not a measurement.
{"subject": "Diffusion of H as an interstitial, at charge +1, along the Σ3 (111)[1-10] symmetric tilt boundary of Si (diamond)", "series": ["Interstitials diffusing along the Σ3 (111)[1-10] symmetric tilt boundary of Si (diamond), in which the moving element or its charge changes", "Diffusion of H as an interstitial, at charge +1, along grain boundaries of Si (diamond), in which the boundary changes"], "method": "Plane-wave PAW r²SCAN, at a cutoff of 510 eV, with no spin–orbit coupling, zero-point energy, tunnelling or entropy. The periodic cell has 180 sites and one defect, 11.5 Å from its images. Its size is fixed, as are the atoms at its second boundary, 15.7 Å away. The perfect crystal's cell has 216 sites, and meshes that are about as dense. A learned potential proposed the defect's forms and the hops between them, some of several atoms at once, within about 4.5 Å of the boundary. An optimiser of ours then relaxed on r²SCAN's forces the forms that might be lowest, and the forms and saddles of the lowest routes, aiming at 0.03 eV/Å, on 4 k-points and with a Gaussian smearing of 0.01 eV. Those runs had no spin. Hops in which atoms pass from site to site in a ring round the cell were left out. Each relaxed hop was traced from end to end, in steps that move no atom by more than about 0.7 Å, so a short one may have no points but its ends and its top. No frequencies were calculated. Each energy is a single point on 4 k-points, with a search for lower electronic states, extrapolated from a smearing of 0.01 eV. In the hybrids that search is the program's lighter one. The other methods are such single points on r²SCAN's deciding structures, on 4 k-points, scaled to their own volume of Si: HSE06 (480 eV, lengths × 0.999), DD-PBE0 (480 eV, lengths × 1.0024) and PBEsol (480 eV, lengths × 0.9978). Lengths, charges and moments are r²SCAN's. DD-PBE0 is a dielectric-dependent hybrid, whose share of exact exchange, 0.085, is one over r²SCAN's electronic permittivity of the host. The cell's charge is fixed, on a uniform background, with no correction for its images. Levels are means over the k-points, counted from the perfect crystal's valence edge. One with little share near the defect is the host's. The cell's charge bends the bands, and so shifts them by tenths of an eV or more. A route is a chain of hops that carries H on without end, at least partly along the named direction, and its migration barrier is its highest point over that defect's lowest form. Each migration barrier counts from the lowest state in its own cell, so where the boundary binds the mover it can have a higher one than the crystal and still carry more.", "known_errors": "In random cases with a gap, a second search, twice as hard and on another potential, changed the easiest direction's value by 0.14 eV on average (10% of the mean value), and by over 0.1 eV in 2 of 12, and the other direction's by 0.05 eV on average (3% of the mean value), and by over 0.1 eV in 1 of 10. In tests, mostly of metals' grain boundaries, a new search in a cell of about twice the area changed the easiest direction's value by 0.15 eV on average (8% of the mean value), and by over 0.1 eV in 7 of 12, and the other direction's by 0.13 eV on average (6% of the mean value), and by over 0.1 eV in 3 of 11. One ordered boundary or interface at 0 K isn't a real one, which is more disordered and has many routes.", "lab_check": "Too few measurements could be compared to pass or fail our migration barriers in semiconductors. The mean error of r²SCAN was 1.39 eV for 5 activation energies of guests in polycrystalline Si, two of them of one guest (51% of their size, with 4 of ours too low). A dopant's measured one includes the cost of forming the defect that carries it, which a migration barrier doesn't. Counted instead from the dopant on its site, as we did only afterwards, As's two values are 30 and 33% too low.", "clean_boundary": {"method": "r²SCAN", "crystal": "diamond", "sigma": 3, "disorientation_deg": 60.0, "energy_J_m2": 0.018, "excess_volume_A": 0.02, "roomiest_hole_radius_A": 2.52, "roomiest_hole_radius_in_the_bulk_A": 2.36, "repeat_in_coincidence_cells": 1, "found_by": "A search of 1,403 trials on interatomic potentials, ranked by the learned PET-MAD, varied the grains' slide, the boundary's number of atoms and its repeat, at the crystal's composition. r²SCAN relaxed the lowest candidates, and this is the lowest of those that ended soundly, or the simplest that ties with it."}, "gap_of_the_perfect_crystal_eV": {"r²SCAN": 0.77, "HSE06": 1.14, "DD-PBE0": 0.99, "PBEsol": 0.47}, "in_the_perfect_crystal": [{"defect": "H as an interstitial", "searched": {"PET-MAD": {"starts": 51, "forms": 2, "paths": 15}, "r²SCAN": {"forms": 1, "paths": 1, "further_tops_looked_at": 2}}, "forms": [{"form": "A", "H": {"neighbours_A": {"Si": [1.58, 1.59]}, "next_atom_beyond_those_A": 3.04, "Voronoi_volume_A3": 18.4, "Bader_charge_e": -0.77}, "levels": {"r²SCAN": {"highest_filled": {"eV": -0.17, "share_near_the_defect": 0.02}, "lowest_empty": {"eV": 0.74, "share_near_the_defect": 0.39}}, "HSE06": {"highest_filled": {"eV": -0.17, "share_near_the_defect": 0.02}, "lowest_empty": {"eV": 1.13, "share_near_the_defect": 0.36}}}, "over_the_lowest_form_eV": {"r²SCAN": 0.0}}], "main_hops": [{"hop": 1, "between_forms": ["A", "A"], "atoms_that_move_A": [["H", 1.96]], "H_at_the_top": {"neighbours_A": {"Si": [1.57, 1.99, 1.99]}, "next_atom_beyond_those_A": 3.03, "Voronoi_volume_A3": 14.7, "Bader_charge_e": -0.7}, "levels": {"r²SCAN": {"highest_filled": {"eV": -0.17, "share_near_the_defect": 0.04}, "lowest_empty": {"eV": 0.72, "share_near_the_defect": 0.47}}, "HSE06": {"highest_filled": {"eV": -0.17, "share_near_the_defect": 0.04}, "lowest_empty": {"eV": 1.1, "share_near_the_defect": 0.45}}}, "top_over_its_two_ends_eV": {"r²SCAN": [0.48, 0.48]}, "top_over_the_lowest_form_eV": {"r²SCAN": 0.48}}], "lowest_route_in_any_direction": {"hops_in_a_repeat": 2, "repeat_A": 3.85, "highest_hop": 1, "migration_barrier_eV": {"r²SCAN": 0.48, "HSE06": 0.5, "DD-PBE0": 0.46, "PBEsol": 0.31}}}], "at_the_boundary": [{"defect": "H as an interstitial", "searched": {"PET-MAD": {"starts": 81, "forms": 10, "paths": 88}, "r²SCAN": {"forms": 5, "paths": 2, "further_tops_looked_at": 15}}, "forms": [{"form": "A", "H": {"height_A": 0.0, "neighbours_A": {"Si": [1.59, 1.59]}, "next_atom_beyond_those_A": 3.05, "Voronoi_volume_A3": 18.7, "Bader_charge_e": -0.76}, "levels": {"r²SCAN": {"highest_filled": {"eV": -0.18, "share_near_the_defect": 0.01}, "lowest_empty": {"eV": 0.8, "share_near_the_defect": 0.32}}, "HSE06": {"highest_filled": {"eV": -0.17, "share_near_the_defect": 0.01}, "lowest_empty": {"eV": 1.17, "share_near_the_defect": 0.27}}}, "over_the_lowest_form_eV": {"r²SCAN": 0.0}}, {"form": "B", "H": {"height_A": 1.52, "neighbours_A": {"Si": [1.58, 1.59]}, "next_atom_beyond_those_A": 3.0, "Voronoi_volume_A3": 18.2, "Bader_charge_e": -0.77}, "levels": {"r²SCAN": {"highest_filled": {"eV": -0.18, "share_near_the_defect": 0.01}, "lowest_empty": {"eV": 0.61, "share_near_the_defect": 0.44}}}, "over_the_lowest_form_eV": {"r²SCAN": 0.07}}, {"form": "C", "H": {"height_A": 3.14, "neighbours_A": {"Si": [1.58, 1.59]}, "next_atom_beyond_those_A": 3.06, "Voronoi_volume_A3": 18.4, "Bader_charge_e": -0.77}, "levels": {"r²SCAN": {"highest_filled": {"eV": -0.18, "share_near_the_defect": 0.01}, "lowest_empty": {"eV": 0.7, "share_near_the_defect": 0.4}}}, "over_the_lowest_form_eV": {"r²SCAN": 0.07}}], "main_hops": [{"hop": 1, "between_forms": ["B", "B"], "atoms_that_move_A": [["H", 2.0]], "H_at_the_top": {"height_A": 2.02, "neighbours_A": {"Si": [1.58, 1.98, 1.99]}, "next_atom_beyond_those_A": 3.02, "Voronoi_volume_A3": 14.8, "Bader_charge_e": -0.69}, "levels": {"r²SCAN": {"highest_filled": {"eV": -0.18, "share_near_the_defect": 0.01}, "lowest_empty": {"eV": 0.64, "share_near_the_defect": 0.51}}, "HSE06": {"highest_filled": {"eV": -0.17, "share_near_the_defect": 0.01}, "lowest_empty": {"eV": 1.01, "share_near_the_defect": 0.5}}}, "top_over_its_two_ends_eV": {"r²SCAN": [0.43, 0.43]}, "top_over_the_lowest_form_eV": {"r²SCAN": 0.51}}, {"hop": 2, "between_forms": ["B", "C"], "atoms_that_move_A": [["H", 1.95]], "H_at_the_top": {"height_A": 2.8, "neighbours_A": {"Si": [1.57, 1.97, 1.99]}, "next_atom_beyond_those_A": 3.02, "Voronoi_volume_A3": 14.7, "Bader_charge_e": -0.69}, "levels": {"r²SCAN": {"highest_filled": {"eV": -0.18, "share_near_the_defect": 0.01}, "lowest_empty": {"eV": 0.65, "share_near_the_defect": 0.51}}, "HSE06": {"highest_filled": {"eV": -0.17, "share_near_the_defect": 0.01}, "lowest_empty": {"eV": 1.02, "share_near_the_defect": 0.5}}}, "top_over_its_two_ends_eV": {"r²SCAN": [0.44, 0.44]}, "top_over_the_lowest_form_eV": {"r²SCAN": 0.51}}], "lowest_route_along_[1-10]": {"hops_in_a_repeat": 3, "repeat_A": {"[1-10]": 1.92, "[11-2]": 3.33}, "highest_hop": 2, "migration_barrier_eV": {"r²SCAN": 0.51, "HSE06": 0.53, "DD-PBE0": 0.49, "PBEsol": 0.34}}, "lowest_route_along_[11-2]": {"hops_in_a_repeat": 3, "repeat_A": {"[1-10]": 1.92, "[11-2]": 3.33}, "highest_hop": 2, "migration_barrier_eV": {"r²SCAN": 0.51, "HSE06": 0.53, "DD-PBE0": 0.49, "PBEsol": 0.34}}}], "result": {"in the perfect crystal": {"migration_barrier_eV": {"r²SCAN": 0.48, "HSE06": 0.5, "DD-PBE0": 0.46, "PBEsol": 0.31}}, "along [1-10]": {"migration_barrier_eV": {"r²SCAN": 0.51, "HSE06": 0.53, "DD-PBE0": 0.49, "PBEsol": 0.34}}, "along [11-2]": {"migration_barrier_eV": {"r²SCAN": 0.51, "HSE06": 0.53, "DD-PBE0": 0.49, "PBEsol": 0.34}}, "easiest_direction_less_the_perfect_crystal_eV": {"r²SCAN": 0.03, "HSE06": 0.03, "DD-PBE0": 0.03, "PBEsol": 0.03}, "agreement": "In r²SCAN, HSE06, DD-PBE0 and PBEsol the difference is within 0.05 eV of zero. A charged cell gives no segregation energy, so this doesn't say whether the boundary carries more or less than the crystal. A barrier can be higher only because the defect is bound.", "log10_rates": {"about": "The common logarithm of (kT/h) exp(−E/kT), per second, with that migration barrier as E. The prefactor is assumed, and entropies and correlation are left out, so it may be off by a few powers of ten. It's for a defect that is already there.", "at_400_C": {"easiest direction": {"r²SCAN": 9.3, "HSE06": 9.2, "DD-PBE0": 9.5, "PBEsol": 10.6, "spread": 1.4}, "perfect crystal": {"r²SCAN": 9.6, "HSE06": 9.4, "DD-PBE0": 9.7, "PBEsol": 10.8, "spread": 1.4}}, "at_1000_C": {"easiest direction": {"r²SCAN": 11.4, "HSE06": 11.3, "DD-PBE0": 11.5, "PBEsol": 12.1, "spread": 0.8}, "perfect crystal": {"r²SCAN": 11.5, "HSE06": 11.4, "DD-PBE0": 11.6, "PBEsol": 12.2, "spread": 0.8}}}}, "structures": {"of": "H as an interstitial, at the boundary, relaxed in r²SCAN", "cell_A": [[11.549, 0.0, 0.0], [5.7745, 10.0017, 0.0], [0.0, 0.0, 31.4711]], "boundary_at_z_A": 15.74, "symbols": "Si Si Si Si Si Si Si Si Si Si Si Si Si Si Si Si Si Si Si Si Si Si Si Si Si Si Si Si Si Si Si Si Si Si Si Si Si Si Si Si Si Si Si Si Si Si Si Si Si Si Si Si Si Si Si Si Si Si Si Si Si Si Si Si Si Si Si Si Si Si Si Si Si Si Si Si Si Si Si Si Si Si Si Si Si Si Si Si Si Si Si Si Si Si Si Si Si Si Si Si Si Si Si Si Si Si Si Si Si Si Si Si Si Si Si Si Si Si Si Si Si Si Si Si Si Si Si Si Si Si Si Si Si Si Si Si Si Si Si Si Si Si Si Si Si Si Si Si Si Si Si Si Si Si Si Si Si Si Si Si Si Si Si Si Si Si Si Si Si Si Si Si Si Si Si Si Si Si Si Si H", "lowest_form_A": [[3.85, 1.11, 1.19], [1.92, 0.0, 1.98], [1.92, 0.0, 29.49], [3.85, 1.11, 30.28], [5.77, 4.44, 1.19], [3.85, 3.33, 1.98], [3.85, 3.33, 29.49], [5.77, 4.44, 30.28], [7.7, 7.78, 1.19], [5.77, 6.67, 1.98], [5.77, 6.67, 29.49], [7.7, 7.78, 30.28], [7.7, 1.11, 1.19], [5.77, 0.0, 1.98], [5.77, 0.0, 29.49], [7.7, 1.11, 30.28], [9.62, 4.44, 1.19], [7.7, 3.33, 1.98], [7.7, 3.33, 29.49], [9.62, 4.44, 30.28], [11.55, 7.78, 1.19], [9.62, 6.67, 1.98], [9.62, 6.67, 29.49], [11.55, 7.78, 30.28], [11.55, 1.11, 1.19], [9.62, 0.0, 1.98], [9.62, 0.0, 29.49], [11.55, 1.11, 30.28], [13.47, 4.44, 1.19], [11.55, 3.33, 1.98], [11.55, 3.33, 29.49], [13.47, 4.44, 30.28], [15.4, 7.78, 1.19], [13.47, 6.67, 1.98], [13.47, 6.67, 29.49], [15.4, 7.78, 30.28], [1.92, 0.0, 4.33], [1.92, 2.22, 5.11], [1.92, 2.23, 7.46], [3.85, 1.12, 8.24], [3.85, 1.12, 10.6], [1.91, 0.01, 11.35], [1.86, 0.04, 13.7], [1.93, 2.24, 14.55], [1.93, 2.24, 16.92], [1.86, 0.04, 17.77], [1.91, 0.01, 20.12], [3.85, 1.12, 20.88], [3.85, 1.12, 23.23], [1.92, 2.23, 24.01], [1.92, 2.22, 26.36], [1.92, 0.0, 27.14], [3.85, 3.34, 4.33], [3.85, 5.56, 5.11], [3.85, 5.56, 7.47], [5.78, 4.45, 8.25], [5.78, 4.45, 10.6], [3.85, 3.34, 11.39], [3.85, 3.35, 13.74], [3.85, 5.56, 14.55], [3.85, 5.56, 16.92], [3.85, 3.35, 17.73], [3.85, 3.34, 20.08], [5.78, 4.45, 20.87], [5.78, 4.45, 23.22], [3.85, 5.56, 24.0], [3.85, 5.56, 26.36], [3.85, 3.34, 27.14], [5.77, 6.67, 4.33], [5.77, 8.89, 5.11], [5.77, 8.89, 7.46], [7.7, 7.78, 8.24], [7.69, 7.78, 10.6], [5.77, 6.67, 11.39], [5.77, 6.67, 13.74], [5.77, 8.89, 14.55], [5.77, 8.89, 16.92], [5.77, 6.67, 17.73], [5.77, 6.67, 20.08], [7.69, 7.78, 20.88], [7.7, 7.78, 23.23], [5.77, 8.89, 24.01], [5.77, 8.89, 26.36], [5.77, 6.67, 27.14], [5.78, 0.0, 4.33], [5.78, 2.22, 5.11], [5.78, 2.23, 7.46], [7.7, 1.12, 8.24], [7.72, 1.12, 10.59], [5.79, 0.01, 11.35], [5.84, 0.04, 13.7], [5.77, 2.24, 14.55], [5.77, 2.24, 16.92], [5.84, 0.04, 17.77], [5.79, 0.01, 20.12], [7.72, 1.12, 20.88], [7.7, 1.12, 23.24], [5.78, 2.23, 24.01], [5.78, 2.22, 26.36], [5.78, 0.0, 27.14], [7.7, 3.34, 4.33], [7.7, 5.56, 5.11], [7.7, 5.56, 7.46], [9.62, 4.44, 8.23], [9.62, 4.43, 10.59], [7.7, 3.34, 11.39], [7.7, 3.34, 13.75], [7.69, 5.56, 14.55], [7.69, 5.56, 16.92], [7.7, 3.34, 17.72], [7.7, 3.34, 20.08], [9.62, 4.43, 20.88], [9.62, 4.44, 23.24], [7.7, 5.56, 24.01], [7.7, 5.56, 26.36], [7.7, 3.34, 27.14], [9.62, 6.67, 4.33], [9.62, 8.89, 5.11], [9.62, 8.89, 7.46], [11.55, 7.78, 8.24], [11.56, 7.78, 10.6], [9.62, 6.66, 11.34], [9.63, 6.6, 13.7], [9.63, 8.9, 14.14], [9.62, 8.9, 17.33], [9.62, 6.6, 17.77], [9.62, 6.66, 20.13], [11.56, 7.78, 20.88], [11.55, 7.78, 23.23], [9.62, 8.89, 24.01], [9.62, 8.89, 26.36], [9.62, 6.67, 27.14], [9.62, 0.0, 4.33], [9.62, 2.22, 5.1], [9.62, 2.23, 7.45], [11.55, 1.12, 8.24], [11.54, 1.12, 10.59], [9.62, 0.0, 11.39], [9.63, 0.01, 13.75], [9.63, 2.23, 14.55], [9.62, 2.23, 16.92], [9.62, 0.01, 17.72], [9.63, 0.0, 20.08], [11.54, 1.12, 20.88], [11.55, 1.12, 23.24], [9.62, 2.23, 24.02], [9.62, 2.22, 26.37], [9.62, 0.0, 27.14], [11.55, 3.34, 4.33], [11.55, 5.56, 5.11], [11.55, 5.56, 7.46], [13.48, 4.45, 8.25], [13.48, 4.45, 10.6], [11.55, 3.34, 11.39], [11.55, 3.34, 13.75], [11.56, 5.56, 14.55], [11.56, 5.56, 16.92], [11.55, 3.34, 17.72], [11.55, 3.34, 20.08], [13.48, 4.45, 20.87], [13.48, 4.45, 23.22], [11.55, 5.56, 24.01], [11.55, 5.56, 26.36], [11.55, 3.34, 27.14], [13.48, 6.67, 4.33], [13.47, 8.89, 5.11], [13.48, 8.89, 7.46], [15.4, 7.78, 8.25], [15.4, 7.78, 10.6], [13.48, 6.67, 11.39], [13.48, 6.67, 13.74], [13.48, 8.89, 14.55], [13.48, 8.89, 16.92], [13.48, 6.67, 17.73], [13.48, 6.67, 20.08], [15.4, 7.78, 20.87], [15.4, 7.78, 23.22], [13.48, 8.89, 24.01], [13.47, 8.89, 26.36], [13.47, 6.67, 27.14], [9.63, 8.88, 15.74]], "top_of_the_easiest_route_A": [[3.85, 1.11, 1.19], [1.92, 0.0, 1.98], [1.92, 0.0, 29.49], [3.85, 1.11, 30.28], [5.77, 4.44, 1.19], [3.85, 3.33, 1.98], [3.85, 3.33, 29.49], [5.77, 4.44, 30.28], [7.7, 7.78, 1.19], [5.77, 6.67, 1.98], [5.77, 6.67, 29.49], [7.7, 7.78, 30.28], [7.7, 1.11, 1.19], [5.77, 0.0, 1.98], [5.77, 0.0, 29.49], [7.7, 1.11, 30.28], [9.62, 4.44, 1.19], [7.7, 3.33, 1.98], [7.7, 3.33, 29.49], [9.62, 4.44, 30.28], [11.55, 7.78, 1.19], [9.62, 6.67, 1.98], [9.62, 6.67, 29.49], [11.55, 7.78, 30.28], [11.55, 1.11, 1.19], [9.62, 0.0, 1.98], [9.62, 0.0, 29.49], [11.55, 1.11, 30.28], [13.47, 4.44, 1.19], [11.55, 3.33, 1.98], [11.55, 3.33, 29.49], [13.47, 4.44, 30.28], [15.4, 7.78, 1.19], [13.47, 6.67, 1.98], [13.47, 6.67, 29.49], [15.4, 7.78, 30.28], [1.92, 0.0, 4.33], [1.92, 2.22, 5.11], [1.92, 2.22, 7.47], [3.85, 1.11, 8.25], [3.87, 1.12, 10.61], [1.92, -0.01, 11.34], [1.92, -0.12, 13.85], [1.92, 2.28, 14.58], [1.93, 2.21, 16.97], [1.92, -0.02, 17.73], [1.92, -0.01, 20.08], [3.85, 1.11, 20.86], [3.85, 1.11, 23.22], [1.92, 2.22, 24.0], [1.92, 2.22, 26.36], [1.92, -0.0, 27.14], [3.85, 3.34, 4.33], [3.85, 5.56, 5.11], [3.85, 5.56, 7.47], [5.77, 4.45, 8.26], [5.78, 4.44, 10.61], [3.85, 3.34, 11.4], [3.86, 3.34, 13.76], [3.84, 5.56, 14.56], [3.85, 5.56, 16.93], [3.86, 3.33, 17.72], [3.85, 3.33, 20.08], [5.77, 4.44, 20.86], [5.77, 4.44, 23.22], [3.85, 5.56, 24.0], [3.85, 5.56, 26.36], [3.85, 3.33, 27.14], [5.77, 6.67, 4.33], [5.78, 8.89, 5.11], [5.77, 8.89, 7.47], [7.7, 7.79, 8.26], [7.7, 7.74, 10.62], [5.76, 6.66, 11.4], [5.77, 6.66, 13.76], [5.69, 8.88, 14.56], [5.77, 8.89, 16.94], [5.77, 6.66, 17.72], [5.77, 6.67, 20.08], [7.7, 7.77, 20.86], [7.7, 7.78, 23.22], [5.77, 8.89, 24.0], [5.78, 8.89, 26.36], [5.77, 6.67, 27.14], [5.77, 0.0, 4.33], [5.77, 2.22, 5.11], [5.77, 2.22, 7.47], [7.7, 1.11, 8.25], [7.7, 1.12, 10.6], [5.78, -0.0, 11.39], [5.8, 0.03, 13.74], [5.78, 2.24, 14.56], [5.78, 2.22, 16.93], [5.78, 0.0, 17.73], [5.78, -0.0, 20.08], [7.7, 1.11, 20.86], [7.7, 1.11, 23.22], [5.77, 2.22, 24.0], [5.77, 2.22, 26.36], [5.77, 0.0, 27.14], [7.7, 3.34, 4.33], [7.7, 5.56, 5.12], [7.7, 5.56, 7.48], [9.63, 4.45, 8.26], [9.62, 4.44, 10.61], [7.7, 3.34, 11.4], [7.7, 3.35, 13.76], [7.7, 5.57, 14.56], [7.7, 5.56, 16.93], [7.7, 3.34, 17.73], [7.7, 3.33, 20.08], [9.62, 4.44, 20.86], [9.63, 4.44, 23.22], [7.7, 5.55, 24.0], [7.7, 5.56, 26.36], [7.7, 3.33, 27.14], [9.62, 6.67, 4.33], [9.62, 8.89, 5.11], [9.63, 8.89, 7.47], [11.55, 7.78, 8.25], [11.55, 7.78, 10.61], [9.64, 6.66, 11.4], [9.63, 6.66, 13.76], [9.7, 8.88, 14.56], [9.63, 8.89, 16.94], [9.63, 6.66, 17.72], [9.63, 6.67, 20.08], [11.55, 7.78, 20.86], [11.55, 7.78, 23.22], [9.62, 8.89, 24.0], [9.62, 8.89, 26.36], [9.62, 6.67, 27.14], [9.62, 0.0, 4.33], [9.62, 2.22, 5.11], [9.62, 2.22, 7.47], [11.55, 1.11, 8.25], [11.53, 1.12, 10.61], [9.61, -0.0, 11.39], [9.59, 0.03, 13.74], [9.61, 2.24, 14.56], [9.62, 2.22, 16.93], [9.62, 0.0, 17.73], [9.62, -0.0, 20.08], [11.55, 1.11, 20.86], [11.55, 1.11, 23.22], [9.62, 2.22, 24.0], [9.62, 2.22, 26.36], [9.62, 0.0, 27.14], [11.55, 3.34, 4.33], [11.55, 5.56, 5.11], [11.55, 5.56, 7.47], [13.47, 4.45, 8.25], [13.47, 4.45, 10.61], [11.55, 3.34, 11.4], [11.53, 3.34, 13.76], [11.56, 5.56, 14.56], [11.55, 5.56, 16.93], [11.54, 3.33, 17.72], [11.55, 3.33, 20.08], [13.47, 4.44, 20.86], [13.47, 4.44, 23.22], [11.55, 5.56, 24.0], [11.55, 5.56, 26.36], [11.55, 3.33, 27.14], [13.47, 6.67, 4.33], [13.47, 8.89, 5.11], [13.47, 8.89, 7.47], [15.4, 7.78, 8.25], [15.39, 7.78, 10.61], [13.47, 6.67, 11.4], [13.47, 6.67, 13.75], [13.47, 8.89, 14.56], [13.47, 8.89, 16.93], [13.47, 6.67, 17.73], [13.47, 6.67, 20.08], [15.4, 7.78, 20.86], [15.4, 7.78, 23.22], [13.47, 8.89, 24.0], [13.47, 8.89, 26.36], [13.47, 6.67, 27.14], [1.94, 1.16, 12.93]]}, "run_times": ["search for forms and paths on the learned potential PET-MAD (181 atoms): 2,124 s on 16 vCPUs (AMD EPYC).", "r²SCAN relaxations of forms, paths and saddles in the DFT code, 20 runs (181 atoms): 18 to 123 s each on one H100.", "search for forms and paths on the learned potential PET-MAD, 8 runs (181 to 217 atoms): 2 to 1,088 s each on 8 vCPUs (AMD EPYC, Intel Xeon).", "r²SCAN single point, with a search for lower electronic states, in the DFT code, 6 runs (181 to 216 atoms): 17 to 21 s each on one H100.", "HSE06 stresses of the perfect crystal, for its lattice, in the DFT code (2 atoms): 7 s on 16 vCPUs (AMD EPYC).", "HSE06 single point, with a search for lower electronic states, in the DFT code, 5 runs (180 to 217 atoms): 33 to 42 s each on one H100.", "r²SCAN electronic permittivity of the perfect crystal (2 atoms): 3 s on 16 vCPUs (AMD EPYC).", "DD-PBE0 stresses of the perfect crystal, for its lattice, in the DFT code (2 atoms): 12 s on 16 vCPUs (AMD EPYC).", "DD-PBE0 single point, with a search for lower electronic states, in the DFT code, 3 runs (181 atoms): 36 to 48 s each on one H100.", "PBEsol stresses of the perfect crystal, for its lattice, in the DFT code (2 atoms): 3 s on 16 vCPUs (AMD EPYC).", "PBEsol single point, with a search for lower electronic states, in the DFT code, 3 runs (181 atoms): 13 to 18 s each on one H100.", "r²SCAN single point, with a search for lower electronic states, in the DFT code (180 atoms): 17 s on one H200.", "DD-PBE0 single point, with a search for lower electronic states, in the DFT code, 4 runs (180 to 217 atoms): 35 to 49 s each on one H200.", "PBEsol single point, with a search for lower electronic states, in the DFT code, 4 runs (180 to 217 atoms): 12 to 14 s each on one H200.", "r²SCAN band edges of the perfect crystal (2 atoms): 3 s on 16 vCPUs (AMD EPYC).", "HSE06 band edges of the perfect crystal (2 atoms): 5 s on 16 vCPUs (AMD EPYC).", "DD-PBE0 band edges of the perfect crystal (2 atoms): 6 s on 16 vCPUs (AMD EPYC).", "PBEsol band edges of the perfect crystal (2 atoms): 3 s on 16 vCPUs (AMD EPYC).", "r²SCAN relaxations of forms, paths and saddles in the DFT code, 5 runs (217 atoms): 297 to 2,229 s each on 8 vCPUs (AMD EPYC).", "r²SCAN single point, with a search for lower electronic states, in the DFT code, 2 runs (217 atoms): 251 to 413 s each on 16 vCPUs (AMD EPYC).", "HSE06 single point, with a search for lower electronic states, in the DFT code, 2 runs (216 to 217 atoms): 39 to 42 s each on one H200."]}